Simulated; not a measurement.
{"formula": "Y2P4O13", "space_group": "C222_1", "property": "lattice thermal conductivity", "of": {"temperature_K": 600}, "method": {"name": "the phonons' Boltzmann equation with three-phonon, four-phonon and isotope scattering, and wave-like tunnelling between branches, on forces from r²SCAN", "program": "The DFT code, phono3py 4.13 and FourPhonon 1.3, with our own scripts for the force constants", "known_error": "In our tests near 300 K, some in PBEsol, crystals that were too anharmonic for this method or had imaginary modes came out at 0.3 to 4 times the measured value."}, "notes": ["The crystal is taken as perfectly ordered, and any mixing of its elements on one kind of site, as in a solid solution, would usually lower the conductivity, and greatly if their masses differ widely.", "An element's sites are numbered in the order in which the structure lists them.", "Wavevectors q are in the reciprocal axes of the conventional cell. After ≡ comes the shortest equivalent one.", "The remaining notes are on the crystal's structure and ground state.", "The gap in r²SCAN is typically 20 to 30% too narrow, by our tests."], "caution": "Some of these results are doubtful; see the notes after them.", "structure": {"cell": {"a": 7.041, "b": 17.35, "c": 8.588}, "sites": [["Y", "8c", 0.2502, 0.1465, 0.1467], ["P", "8c", 0.2138, 0.4359, 0.2737], ["P", "8c", 0.2407, 0.1594, 0.5008], ["O", "4b", 0, 0.4109, 0.25], ["O", "8c", 0.0789, 0.3518, 0.9032], ["O", "8c", 0.0787, 0.1574, 0.3828], ["O", "8c", 0.2044, 0.0837, 0.6062], ["O", "8c", 0.2092, 0.1162, 0.8962], ["O", "8c", 0.2336, 0.4797, 0.7017], ["O", "8c", 0.244, 0.2278, 0.6067]], "relaxed_in": "r²SCAN", "starting_structure": "a calculated one from the Materials Project"}, "values": {"conductivity_W_per_m_K": null}, "ground_state": {"method": "r²SCAN", "program": "dft", "energy_above_hull_meV_per_atom": 7, "magnetic_order": "none"}, "notes_on_the_results": {"notes": ["The conductivity isn't settled, since the calculation gives its phonons a mean width of 9.8% of their frequencies, which is too wide for the method, whose limit is 8%. That width may be the method's error, since the crystal has stiff bonds, with phonons up to 1343 cm⁻¹, and where such bonds swing, as in a molecular ion, this method can overstate four-phonon scattering. Without four-phonon scattering, whose calculated rates are unsure once they are so high, the mean width would be 3.9%. The fitted force constants give no imaginary phonon.", "The solution itself came to 1.14 W/(m K), as a mean over directions. That and the figures below may be far off, and count as no values. In our tests, crystals that were too anharmonic mostly came out at 0.4 to 0.9 times their measured conductivities, but CuI at 4 times. The force constants were fitted to the forces in 70 randomly displaced supercells, with Born charges found by perturbation theory with r²SCAN.", "By direction, the solution came to 1.03 W/(m K) along a, 1.12 along b and 1.27 along c. These values by direction aren't settled, since the mesh of phonons is too coarse for them.", "The heat capacity is 2.55 MJ/(m³ K). In displacements as large as classical thermal motion's, the cubic forces are 18% of the harmonic ones. The strongest bonds set that figure, which says little of a loosely held atom. Over all the modes, most of which carry little heat, the phonons' widths are on average 9.8% of their frequencies, and would be 3.9% without four-phonon scattering. Four-phonon collisions make 38% of the scattering of those that carry the heat.", "Half of the heat is carried by phonons below 50 cm⁻¹, and nine tenths below 349, in a spectrum that reaches 1343 and whose widest gap runs from 801 to 939. Half is carried by free paths of over 7.7 nm, in modes that hold 0.34% of the heat capacity. Half is carried by phonons that are faster than 2.8 km/s, and half by those that live longer than 2.6 ps. These medians follow whichever modes still carry the heat, so more scattering can raise them.", "By frequency, in steps of 100 cm⁻¹ from zero, the shares of the heat are 74, 10, 4, 2, 1, 2 and 1%, with 5% above 700. By branch, counted from the lowest at each wavevector, the first 6 carry 32, 27, 10, 2, 2 and 0%, and the other 108 together 28%.", "These are the 8 modes with the largest shares of the heat on this mesh of 150 wavevectors, each with its number of equivalent wavevectors, its frequency, speed and lifetime, and their joint share: branch 1 at q = (0, 1/3, 0), ×2, 15 cm⁻¹, 2.3 km/s, 36 ps, 5.7%; branch 1 at q = (1/5, 1/3, 0), ×4, 39 cm⁻¹, 3.3 km/s, 5.3 ps, 4.5%; branch 2 at q = (0, 0, 1/5), ×2, 27 cm⁻¹, 3.4 km/s, 9.1 ps, 4.5%; branch 2 at q = (1/5, 0, 0), ×2, 34 cm⁻¹, 3.4 km/s, 7.0 ps, 4.3%; branch 2 at q = (1/5, 1/3, 0), ×4, 43 cm⁻¹, 4.2 km/s, 3.0 ps, 4.2%; branch 3 at q = (0, 0, 1/5), ×2, 51 cm⁻¹, 5.1 km/s, 3.6 ps, 3.8%; branch 1 at q = (1/5, 0, 0), ×2, 21 cm⁻¹, 2.1 km/s, 14 ps, 3.3%; branch 2 at q = (0, 1/3, 0), ×2, 20 cm⁻¹, 3.0 km/s, 12 ps, 3.2%. The modes nearest Γ also stand for the longer waves that the mesh misses, so their shares, and those of the lowest frequencies, depend on the mesh. The four-phonon rates are sampled at random, so the lifetime and share of a mode that is scattered mostly that way can be far off.", "It would be 39% higher without four-phonon scattering, the same with one isotope of each element, and the same by relaxation times. Tunnelling between modes gives 60% of it, or 0.68 W/(m K), which is left out of the shares of the heat above. Our own correction for the longest sound waves, which phono3py's mesh samples poorly, gives 8% of the conductivity. In grains of 100 nm, whose walls scatter every phonon, it is 1.08 W/(m K), or 95% as much. Of the heat in those grains, tunnelling aside, half is carried below 51 cm⁻¹ and nine tenths below 419, and the lowest three branches carry 65%. Tunnelling isn't calculated again for the mean values without four-phonon scattering, with one isotope of each element and in grains, but is held at 0.68 W/(m K).", "By the fitted force constants, the lowest optical mode at Γ is 61 cm⁻¹, moving the atoms mostly along a, with 41% of its kinetic energy on O (12% on O5), 34% on Y and 25% on P (17% on P1); and the lowest mode of the waves that double the cell, at the zone-boundary point q = (1, 0, 0) ≡ (0, 1, 0), is 33 cm⁻¹, moving the atoms mostly along a, with 41% of its kinetic energy on Y, 38% on O and 21% on P (14% on P2). Under 40 cm⁻¹ the fit can be off by tens of cm⁻¹, and can hide a weak instability.", "At 600 K its phonons are strongly damped. Heat then also shifts their frequencies, which is left out, and can change the value by a third or more. The widths and the four-phonon share may be too high, and the conductivity too low, since the crystal has stiff bonds, with phonons up to 1343 cm⁻¹, and where such bonds swing, as in a molecular ion, this method can overstate four-phonon scattering.", "A separate calculation of its harmonic spectrum, by frozen waves, found no imaginary mode at its own wavevectors.", "The remaining notes are on the crystal's structure and ground state.", "Learned potentials relaxed some other structures of this formula and put them higher, and DFT didn't calculate them, so one may still be lower."]}, "run_times": {"this_property": ["Drawing of randomly displaced supercells: 5 s on 4 vCPUs (Intel Xeon).", "r²SCAN single point, 74 runs: from 9 s (114 atoms, 2 k-points) to 82 s (190 atoms, 4 k-points) on 16 vCPUs, summing to 30 min.", "r²SCAN DFPT permittivity and Born charges with their ground state (38 atoms, 24 k-points, further k-points of its own for the field's response): 34 s on 16 vCPUs (AMD EPYC).", "phono3py and FourPhonon, phonon Boltzmann transport with three-phonon scattering and randomly sampled four-phonon processes, after a fit of force constants to given forces (38 atoms, 150 three-phonon q-points): 11 min on 16 vCPUs (Intel Xeon).", "Together these used 11 vCPU-hours."]}}